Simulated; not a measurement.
{"formula": "NaLaCdF6", "space_group": "P3", "property": "relaxed structure and formation energy", "method": {"name": "r²SCAN", "program": "dft", "known_error": "On oxides and halides in our tests, it missed measured formation enthalpies by 0.07 eV per atom and volumes by 1% on average. Its competing phases and elements may have used any of our builds. Put on one zero, their energies agreed within 0.13 meV per atom in nine of ten, but about one magnetic run in fifty ended in another state."}, "notes": ["A learned potential took the relaxation's first steps, and DFT finished it. No distortion of lower symmetry was looked for, except any that an order of spins or orbitals brings, so the crystal may be unstable against one.", "The hull is built from a list of measured and predicted phases of these elements, in the same method. Most of those were relaxed by a learned potential and then loosely by DFT, which in a few left the potential's cell as it was.", "A label such as F1 counts that element's sites, in the structure's order.", "The formation energy is relative to bcc Na, double hcp La, hcp Cd and F₂ molecules.", "Our list of phases has no other structure of this formula, so none was compared.", "The gap of a halide in r²SCAN is typically 25 to 35% too narrow, by our tests."], "structure": {"cell": {"a": 6.012, "c": 3.768}, "sites": [["Na", "1a", 0, 0, 0], ["La", "1b", "1/3", "2/3", 0.3017], ["Cd", "1c", "2/3", "1/3", 0.7828], ["F", "3d", 0.0753, 0.3909, 0.7987], ["F", "3d", 0.3804, 0.2928, 0.2895]], "relaxed_in": "r²SCAN", "before_relaxation": {"source": "a calculated one, made by putting other elements into a structure from the Materials Project or the Crystallography Open Database and relaxing it with the learned potential PET-OMat", "space_group": "P3", "cell": {"a": 6.127, "c": 3.782}, "sites": [["Na", "1a", 0, 0, 0], ["La", "1b", "1/3", "2/3", 0.2966], ["Cd", "1c", "2/3", "1/3", 0.7807], ["F", "3d", 0.078, 0.3929, 0.7931], ["F", "3d", 0.3813, 0.299, 0.2851]]}}, "values": {"formation_energy_eV_per_atom": -3.479, "energy_above_hull_meV_per_atom": 12, "cohesive_energy_eV_per_atom": 4.74, "band_gap_eV": 5.93, "gap_is_direct": false, "least_direct_gap_eV": 6.01, "density_g_per_cm3": 5.47, "volume_Å3_per_atom": 13.11, "magnetic_order": "none", "dimensions_of_bonding": 3, "is_polar": true, "nearest_neighbours_Å": {"Na–F": 2.29, "Cd–F": 2.3, "La–F": 2.4}, "neighbours": {"Na": "6 F (3 at 2.29 and 3 at 2.34 Å)", "La": "9 F (3 at 2.40, 3 at 2.47 and 3 at 2.49 Å) [LaF₉ tricapped trigonal prism]", "Cd": "9 F (3 at 2.30, 3 at 2.46 and 3 at 2.50 Å) [CdF₉ tricapped trigonal prism]", "F1": "1 Na at 2.29 Å, 1 Cd at 2.30 Å and 2 La at 2.47 and 2.49 Å", "F2": "1 Na at 2.34 Å, 1 La at 2.40 Å and 2 Cd at 2.46 and 2.50 Å"}, "shortest_distances_of_other_pairs_Å": {"Na–Cd": 3.57, "Na–La": 3.65, "Na–Na": 3.77, "La–La": 3.77, "Cd–Cd": 3.77, "La–Cd": 3.92}, "lowest_mixture_of_other_formulas": [{"formula": "LaF3", "space_group": "P-3c1", "share_of_atoms": 0.444, "formation_energy_eV_per_atom": -4.508, "structure_is_from": "the Materials Project"}, {"formula": "CdF2", "space_group": "Fm-3m", "share_of_atoms": 0.333, "formation_energy_eV_per_atom": -2.495, "structure_is_from": "the Materials Project"}, {"formula": "NaF", "space_group": "Fm-3m", "share_of_atoms": 0.222, "formation_energy_eV_per_atom": -2.951, "structure_is_from": "the Materials Project"}], "energy_above_that_mixture_meV_per_atom": 12}, "notes_on_the_results": {"notes": ["Through its 6 F, Na shares edges with 3 La and 3 Cd, and corners with 3 La and 3 Cd. Through its 9 F, La shares faces with 2 La, edges with 3 Na and 6 Cd, and corners with 3 Na. Through its 9 F, Cd shares faces with 2 Cd, edges with 3 Na and 6 La, and corners with 3 Na.", "No moments survive from a start with parallel spins.", "The band gap is indirect, from a point near k = (0.61, −0.31, 0.29) to Γ. The least direct gap lies at Γ. Here k is in the reciprocal axes of the conventional cell."]}, "run_times": {"relaxation_and_ground_state": ["r²SCAN single point, 2 runs (9 atoms): 14 s (72 k-points, spin-polarised) and 18 s (288 k-points) on 4 vCPUs (Intel Xeon).", "r²SCAN relaxation (9 atoms, 72 k-points, 5 steps): 17 s on 4 vCPUs (Intel Xeon).", "r²SCAN single point with band energies, 2 runs (9 atoms, 72 k-points): 6 s (bands at 34 k-points) and 24 s (bands at 122 k-points) on 4 vCPUs (Intel Xeon).", "Together these used 5.3 vCPU-minutes."]}}